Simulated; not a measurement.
{"reaction": "SnH2(thf) → SnH2 + THF", "what": "Loss of thf from dihydrido(tetrahydrofuran)tin as a neutral molecule, in the gas", "ligands": {"thf": "tetrahydrofuran"}, "about": "Each species is calculated as one uncharged molecule in vacuum, in its lowest form found, whatever its form in a real solid, liquid or vapour. Molecules are chosen to fill series, and some have never been made.", "series": ["Loss of thf from MH2(thf) as a neutral molecule, in the gas", "Loss of L from SnH2L as a neutral molecule, in the gas"], "method": {"program": "The DFT code, in Gaussian basis sets, with all electrons and scalar relativity (X2C).", "structures": "Shapes, conformers and spins were searched with the learned potential OrbMol-v2. The lowest few of each spin were then relaxed in PBE0-D3(BJ), which also gave the harmonic vibrations. That used x2c-TZVPPall on C and H, and the energies' basis on other atoms.", "energies": "Single points on those structures, each with a search for lower electronic states, in x2c-TZVPPall (quadruple zeta from K on) with added diffuse functions, and with no counterpoise correction. Open shells are unrestricted, and so is a singlet where that lowers it. Each species has the spin that is lowest in ωB97M-V, which is the main method. ωB97M(2) is a double hybrid.", "CCSD(T)": "On restricted Hartree–Fock orbitals, in x2c-TZVPPall, plus MP2's change on going to x2c-QZVPPall with added diffuse functions. Hf to Hg instead have cc-pwCVTZ-PP and cc-pwCVQZ-PP, with core potentials. The valence is correlated, with any shells just under it, and the rest is frozen. It isn't extrapolated to a complete basis.", "thermal_terms": "An ideal gas at 1 bar, of rigid rotors with PBE0-D3(BJ)'s unscaled harmonic vibrations. The entropy of modes under about 100 cm⁻¹ is damped by Grimme's formula. Only one conformer counts, so entropies and free energies of floppy molecules are rough. All the methods share these terms, and the spin–orbit shift.", "charges_and_bond_orders": "Intrinsic charges and spin populations come from the DFT code's own form of intrinsic atomic orbitals, and bond orders are Wiberg–Mayer indices in similar orbitals.", "spin_orbit_coupling": "Its shift is that of self-consistent two-component PBE0, in a triple-zeta basis with spin–orbit core potentials on heavy atoms. A light degenerate radical has its first-order lowering instead, and a free F, Cl or Br atom has its hydride's shift plus that lowering (an atom's from the DFT code's built-in PBE atom)."}, "check_against_measurements": "This reaction counts as unchecked, as the check had too few cases like it. On 25 measured binding enthalpies of neutral ligands (mostly CO on transition metals, and amines and ethers on group 13), ωB97M-V is off by a mean of 13 kJ/mol (12%), and misses the marks that were set beforehand.", "check_of_the_search": "Of 139 random reactions that were searched again, with 2.5 times the effort and other random starts, 0 of 263 species and 2 of 32 saddles came out over 4 kJ/mol lower. The largest fall in a barrier was 41 kJ/mol (13%). The reaction enthalpies moved by a mean of 0.1 kJ/mol (0.04%). That leaves out 1 whose repeat hadn't ended.", "products_less_reactants": {"enthalpy_at_298_K_kJ_per_mol": {"ωB97M-V": 70.6, "PBE0-D3(BJ)": 68.4, "r²SCAN-D4": 74.5, "ωB97M(2)": 72.9, "CCSD(T)": 70.5}, "agreement": "The 5 values agree on its sign. They span 6 kJ/mol, or 9% of ωB97M-V's.", "its_parts_kJ_per_mol": {"ωB97M-V electronic energy": 80.3, "spin–orbit shift": -0.8, "PBE0-D3(BJ) zero-point energy": -10.2, "heating to 298 K": 1.3}, "PBE0-D3(BJ)_entropy_at_298_K_J_per_mol_K": 131, "ωB97M-V_Gibbs_energy_at_1_bar_kJ_per_mol": {"298 K": 32, "500 K": 4, "700 K": -23}, "D3(BJ)_dispersion's_part_of_PBE0's_value_kJ_per_mol": 11.0}, "the_broken_bond_in_PBE0-D3(BJ)": {"ligand": "thf", "distances_Å": {"Sn–O": 2.344}, "bond_order": 0.31, "relaxed_force_constant_N_per_m": 62, "ligand's_intrinsic_charge_e": 0.17, "ligand's_Bader_charge_e": 0.04, "electronic_energy_to_part_the_unrelaxed_fragments_kJ_per_mol": 81, "their_relaxation_afterwards_kJ_per_mol": {"the rest": 0, "the ligand": -3}}, "ceilings_on_the_rate": {"method": "A rough ceiling, as no path was searched: the equilibrium constant, times the rate at which the two products would rejoin if every collision of hard spheres 5 Å across did so, and at most kT/h. A barrier to rejoining, a change of spin or the need to line up makes the real rate lower, perhaps by powers of ten. It's the forward rate alone, in the high-pressure limit, so a small molecule at a reactor's pressure can be far slower, and a surface far faster. The rates aren't checked against measurements, and an error of 10 kJ/mol changes one 8-fold at 300 °C. The methods share their entropies, whose error can be tenfold too, and isn't in the spread.", "200 °C": {"log10_of_the_rate_per_s": {"ωB97M-V": 8.9, "PBE0-D3(BJ)": 9.2, "r²SCAN-D4": 8.5, "ωB97M(2)": 8.7, "CCSD(T)": 8.9}, "spread_across_methods_in_powers_of_ten": 0.7, "in_ωB97M-V": {"set_by": "the products' parting", "ΔH_kJ_per_mol": 69, "log10_of_the_prefactor_of_exp(−ΔH/RT)_per_s": 16.5}}, "300 °C": {"log10_of_the_rate_per_s": {"ωB97M-V": 10.3, "PBE0-D3(BJ)": 10.5, "r²SCAN-D4": 9.9, "ωB97M(2)": 10.0, "CCSD(T)": 10.3}, "spread_across_methods_in_powers_of_ten": 0.6, "in_ωB97M-V": {"set_by": "the products' parting", "ΔH_kJ_per_mol": 67, "log10_of_the_prefactor_of_exp(−ΔH/RT)_per_s": 16.4}}, "400 °C": {"log10_of_the_rate_per_s": {"ωB97M-V": 11.2, "PBE0-D3(BJ)": 11.4, "r²SCAN-D4": 10.9, "ωB97M(2)": 11.0, "CCSD(T)": 11.2}, "spread_across_methods_in_powers_of_ten": 0.5, "in_ωB97M-V": {"set_by": "the products' parting", "ΔH_kJ_per_mol": 66, "log10_of_the_prefactor_of_exp(−ΔH/RT)_per_s": 16.3}}}, "species": [{"species": "SnH2(thf)", "name": "dihydrido(tetrahydrofuran)tin", "formula": "C4H10OSn", "spin": "singlet", "starts_relaxed": {"by the learned potential": 40, "by DFT, until clearly higher": 3}, "in_PBE0-D3(BJ)": {"bonds_to_the_centre": [{"ligand": "H", "count": 1, "distances_Å": {"Sn–H": 1.787}, "bond_order": 0.95, "relaxed_force_constant_N_per_m": 161, "ligand's_intrinsic_charge_e": -0.2}, {"ligand": "H", "count": 1, "distances_Å": {"Sn–H": 1.777}, "bond_order": 0.95, "relaxed_force_constant_N_per_m": 169, "ligand's_intrinsic_charge_e": -0.19}, {"ligand": "thf", "count": 1, "distances_Å": {"Sn–O": 2.344}, "bond_order": 0.31, "relaxed_force_constant_N_per_m": 62, "ligand's_intrinsic_charge_e": 0.17}], "angles_degrees": {"H–Sn–H": [91], "H–Sn–O": [84, 85]}, "centre's_charge_e": {"intrinsic": 0.21, "Bader": 0.84}, "dipole_moment_D": 4.44, "highest_filled_level_eV": -5.66, "orbital_gap_eV": 4.67, "zero_point_energy_kJ_per_mol": 342.9, "entropy_at_298_K_J_per_mol_K": 396, "strongest_harmonic_infrared_bands_[cm⁻¹,km/mol]": [[536, 81], [769, 82], [938, 87], [1659, 455], [1695, 439]], "atoms_Å": "Sn 0.000 0.000 0.000; H -1.129 -1.323 -0.411; H -0.935 0.398 1.458; C -2.803 2.019 -2.979; C -3.708 2.064 -1.731; C -2.938 1.272 -0.683; O -1.572 1.334 -1.116; C -1.612 1.181 -2.539; H -3.300 1.576 -3.841; H -2.484 3.023 -3.259; H -4.688 1.623 -1.912; H -3.862 3.092 -1.405; H -2.975 1.681 0.324; H -3.242 0.221 -0.651; H -1.752 0.120 -2.774; H -0.652 1.512 -2.930"}}, {"species": "SnH2", "name": "tin dihydride", "formula": "H2Sn", "spin": "singlet", "spins_tried": ["singlet", "triplet"], "starts_relaxed": {"by the learned potential": 18, "by DFT, until clearly higher": 6}, "in_PBE0-D3(BJ)": {"bonds_to_the_centre": [{"ligand": "H", "count": 2, "distances_Å": {"Sn–H": 1.774}, "bond_order": 0.97, "relaxed_force_constant_N_per_m": 176, "ligand's_intrinsic_charge_e": -0.16}], "angles_degrees": {"H–Sn–H": [91]}, "centre's_charge_e": {"intrinsic": 0.32, "Bader": 0.84}, "dipole_moment_D": 0.67, "highest_filled_level_eV": -6.62, "orbital_gap_eV": 3.63, "zero_point_energy_kJ_per_mol": 25.4, "entropy_at_298_K_J_per_mol_K": 230, "strongest_harmonic_infrared_bands_[cm⁻¹,km/mol]": [[786, 76], [1730, 846]], "atoms_Å": "Sn 0.000 0.000 0.000; H 1.169 0.105 -1.330; H 1.075 -1.102 0.882"}}, {"species": "THF", "name": "tetrahydrofuran", "formula": "C4H8O", "smiles": "C1CCOC1", "spin": "singlet"}], "run_times": ["search over shapes, conformers and spins, with the learned potential OrbMol-v2, 3 runs (3 to 16 atoms): 14 to 95 s each on 4 vCPUs (AMD EPYC).", "PBE0-D3(BJ) relaxations and vibrations, in the DFT code (16 atoms): 242 s on 8 vCPUs (AMD EPYC).", "single points in four functionals, with PBE0's charges and bond orders, in the DFT code (16 atoms): 145 s on 8 vCPUs (AMD EPYC).", "PBE0-D3(BJ) relaxations and vibrations, in the DFT code, 2 runs (3 to 13 atoms): 22 to 38 s each on 4 vCPUs (AMD EPYC).", "single points in four functionals, with PBE0's charges and bond orders, in the DFT code, 2 runs (3 to 13 atoms): 17 to 46 s each on 4 vCPUs (AMD EPYC).", "PBE0 single points without and with spin–orbit coupling, in the DFT code, 3 runs (3 to 16 atoms): 4 to 17 s each on 4 vCPUs (AMD EPYC).", "CCSD(T) in a triple-zeta basis, and MP2 in a quadruple-zeta one, in the DFT code, 2 runs (13 to 16 atoms): 18 to 121 s each on 16 vCPUs (AMD EPYC).", "CCSD(T) in a triple-zeta basis, and MP2 in a quadruple-zeta one, in the DFT code (3 atoms): 6 s on 4 vCPUs (AMD EPYC).", "PBE0-D3(BJ) single points of the two unrelaxed fragments, in the DFT code (3 atoms): 11 s on 4 vCPUs (AMD EPYC)."]}